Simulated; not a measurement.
{"material": "amorphous P₀.₆Si₀.₄O₂.₃ on GaN", "family": "amorphous insulators on GaN and silicon carbide", "design": {"channel": "GaN", "host": "P", "guest": "Si", "share": 0.4, "nitrogen": 0}, "what": "one periodic stack of amorphous P₀.₆Si₀.₄O₂.₃ and GaN(0001), with two interfaces", "formula": "Ga120H18N120O94P22Si15", "method": "Quenched from the melt with the learned potential PET-MAD, and partly relaxed in r²SCAN with the channel's inner planes held. The barriers use this stack's line-up, HSE06 edges for the channel, and dielectric-dependent PBE0 edges for the vibrating glass. The channel is two mirrored halves, whose backs are capped with hydrogen and face each other across a gap.", "check_against_measurements": {"summary": "Barriers for holes were compared with 18 photoemission values from three groups, mostly of simple oxides on GaN. A change of insulator within one group's values was 0.63 eV off, against 1.03 eV for predicting no change, but among the metal oxides alone it was hardly better than predicting no change. Barriers for electrons failed the same check (1.6 eV off, no better than no change), and oxynitrides, the interface's own dipole and the other properties are unchecked.", "properties": {"barrier for holes": {"bar": "missed, with an error in a change of 0.63 eV, where 0.5 was allowed and predicting no change gives 1.03", "least_change_taken_as_resolved": "0.65 eV"}}, "failed": {"barrier for electrons": "an error in a change of 1.63 eV, against a bar of 0.50 and 1.60 for predicting no change"}}, "known_limit": "Against 12 measured cases on GaN and SiC, ten of this method's conduction edges were within about 0.8 eV, as often high as low. MgO's was about 3 eV too low, and that of an oxide of Al and Ti 1.5 eV too high. So a change in the barrier for electrons between insulators was no better than predicting none.", "caveats": ["By our own rule, a cell is partly crystallised if its cations' strongest Bragg peak is over half a perfect crystal's. Glassy ones have 0.15 to 0.4 of it, and some lie between.", "The hybrid's gaps of these glasses can miss those of real films by about 2 eV either way. Silica's is 9.9 eV against a measured 8.9 (Afanas'ev and Stesmans, 2000), and MgO's barriers on GaN are 2.3 eV for holes and 0.1 for electrons, against a measured 1.2 and 2.8 (Supardan and colleagues, 2019)."], "quench_ps": 13.8, "partly_crystallised": false, "strongest_bragg_peak_of_the_cations": 0.229, "barriers_ev": {"electrons": null, "holes": null}, "r2scan_gap_at_one_k_point_ev": 0.079, "largest_force_left_ev_angstrom": 0.08, "structure_from_learned_potential": {"lattice_angstrom": [[9.567, 5.524, 0.0], [-9.567, 5.524, 0.0], [0.0, 0.0, 49.477]], "sites_fractional": [["Ga", 0.0055, 0.5012, 0.5695], ["Ga", 0.1654, 0.8332, 0.5659], ["Ga", 0.9983, 0.9952, 0.5653], ["Ga", 0.1727, 0.3312, 0.5681], ["Ga", 0.3328, 0.6654, 0.5646], ["Ga", 0.3303, 0.1625, 0.562], ["Ga", 0.5011, 0.5018, 0.5655], ["Ga", 0.6663, 0.831, 0.5651], ["Ga", 0.5008, 0.994, 0.5648], ["Ga", 0.6568, 0.3234, 0.5686], ["Ga", 0.8293, 0.6624, 0.568], ["Ga", 0.8372, 0.1669, 0.5698], ["N", 0.1661, 0.6667, 0.5539], ["N", 0.334, 0.9947, 0.5528], ["N", 0.1634, 0.1645, 0.5531], ["N", 0.3322, 0.4978, 0.5538], ["N", 0.5001, 0.8294, 0.5517], ["N", 0.4998, 0.3335, 0.5535], ["N", 0.6669, 0.6654, 0.5534], ["N", 0.8323, 0.0007, 0.5545], ["N", 0.669, 0.1648, 0.5554], ["N", 0.8306, 0.4914, 0.557], ["N", 0.9966, 0.8258, 0.5535], ["N", 0.0053, 0.3342, 0.5565], ["Ga", 0.1661, 0.6664, 0.5144], ["Ga", 0.3332, 0.998, 0.5135], ["Ga", 0.1653, 0.1669, 0.5138], ["Ga", 0.3328, 0.4993, 0.5142], ["Ga", 0.5001, 0.8327, 0.5133], ["Ga", 0.5014, 0.3343, 0.514], ["Ga", 0.6672, 0.6668, 0.5141], ["Ga", 0.833, 0.0008, 0.5147], ["Ga", 0.668, 0.1671, 0.5151], ["Ga", 0.8334, 0.4987, 0.5158], ["Ga", 0.9992, 0.8317, 0.5143], ["Ga", 0.0009, 0.3337, 0.5158], ["N", 0.0, 0.5, 0.5017], ["N", 0.1667, 0.8333, 0.5017], ["N", 0.0, 0.0, 0.5017], ["N", 0.1667, 0.3333, 0.5017], ["N", 0.3333, 0.6667, 0.5017], ["N", 0.3333, 0.1667, 0.5017], ["N", 0.5, 0.5, 0.5017], ["N", 0.6667, 0.8333, 0.5017], ["N", 0.5, 0.0, 0.5017], ["N", 0.6667, 0.3333, 0.5017], ["N", 0.8333, 0.6667, 0.5017], ["N", 0.8333, 0.1667, 0.5017], ["Ga", 0.0, 0.5, 0.4621], ["Ga", 0.1667, 0.8333, 0.4621], ["Ga", 0.0, 0.0, 0.4621], ["Ga", 0.1667, 0.3333, 0.4621], ["Ga", 0.3333, 0.6667, 0.4621], ["Ga", 0.3333, 0.1667, 0.4621], ["Ga", 0.5, 0.5, 0.4621], ["Ga", 0.6667, 0.8333, 0.4621], ["Ga", 0.5, 0.0, 0.4621], ["Ga", 0.6667, 0.3333, 0.4621], ["Ga", 0.8333, 0.6667, 0.4621], ["Ga", 0.8333, 0.1667, 0.4621], ["N", 0.1667, 0.6667, 0.4492], ["N", 0.3333, 1.0, 0.4492], ["N", 0.1667, 0.1667, 0.4492], ["N", 0.3333, 0.5, 0.4492], ["N", 0.5, 0.8333, 0.4492], ["N", 0.5, 0.3333, 0.4492], ["N", 0.6667, 0.6667, 0.4492], ["N", 0.8333, 1.0, 0.4492], ["N", 0.6667, 0.1667, 0.4492], ["N", 0.8333, 0.5, 0.4492], ["N", 0.0, 0.8333, 0.4492], ["N", 1.0, 0.3333, 0.4492], ["Ga", 0.1667, 0.6667, 0.4096], ["Ga", 0.3333, 1.0, 0.4096], ["Ga", 0.1667, 0.1667, 0.4096], ["Ga", 0.3333, 0.5, 0.4096], ["Ga", 0.5, 0.8333, 0.4096], ["Ga", 0.5, 0.3333, 0.4096], ["Ga", 0.6667, 0.6667, 0.4096], ["Ga", 0.8333, 1.0, 0.4096], ["Ga", 0.6667, 0.1667, 0.4096], ["Ga", 0.8333, 0.5, 0.4096], ["Ga", 0.0, 0.8333, 0.4096], ["Ga", 1.0, 0.3333, 0.4096], ["N", 0.0, 0.5, 0.3967], ["N", 0.1667, 0.8333, 0.3967], ["N", 0.0, 0.0, 0.3967], ["N", 0.1667, 0.3333, 0.3967], ["N", 0.3333, 0.6667, 0.3967], ["N", 0.3333, 0.1667, 0.3967], ["N", 0.5, 0.5, 0.3967], ["N", 0.6667, 0.8333, 0.3967], ["N", 0.5, 0.0, 0.3967], ["N", 0.6667, 0.3333, 0.3967], ["N", 0.8333, 0.6667, 0.3967], ["N", 0.8333, 0.1667, 0.3967], ["Ga", 0.0, 0.5, 0.3571], ["Ga", 0.1667, 0.8333, 0.3571], ["Ga", 0.0, 0.0, 0.3571], ["Ga", 0.1667, 0.3333, 0.3571], ["Ga", 0.3333, 0.6667, 0.3571], ["Ga", 0.3333, 0.1667, 0.3571], ["Ga", 0.5, 0.5, 0.3571], ["Ga", 0.6667, 0.8333, 0.3571], ["Ga", 0.5, 0.0, 0.3571], ["Ga", 0.6667, 0.3333, 0.3571], ["Ga", 0.8333, 0.6667, 0.3571], ["Ga", 0.8333, 0.1667, 0.3571], ["N", 0.1667, 0.6667, 0.3442], ["N", 0.3333, 1.0, 0.3442], ["N", 0.1667, 0.1667, 0.3442], ["N", 0.3333, 0.5, 0.3442], ["N", 0.5, 0.8333, 0.3442], ["N", 0.5, 0.3333, 0.3442], ["N", 0.6667, 0.6667, 0.3442], ["N", 0.8333, 1.0, 0.3442], ["N", 0.6667, 0.1667, 0.3442], ["N", 0.8333, 0.5, 0.3442], ["N", 0.0, 0.8333, 0.3442], ["N", 1.0, 0.3333, 0.3442], ["H", 0.3333, 1.0, 0.3236], ["H", 0.1667, 0.1667, 0.3236], ["H", 0.3333, 0.5, 0.3236], ["H", 0.5, 0.8333, 0.3236], ["H", 0.6667, 0.6667, 0.3236], ["H", 0.6667, 0.1667, 0.3236], ["H", 0.8333, 0.5, 0.3236], ["H", 0.0, 0.8333, 0.3236], ["H", 1.0, 0.3333, 0.3236], ["Ga", 0.0065, 0.5071, 0.9997], ["Ga", 0.17, 0.8411, 0.9995], ["Ga", 0.999, 0.001, 0.0016], ["Ga", 0.165, 0.3326, 0.006], ["Ga", 0.3388, 0.6691, 0.0017], ["Ga", 0.3366, 0.1698, 0.0021], ["Ga", 0.5106, 0.5016, 0.9978], ["Ga", 0.6713, 0.8312, 0.0003], ["Ga", 0.4947, 0.9938, 0.0013], ["Ga", 0.6717, 0.3356, 0.0007], ["Ga", 0.8363, 0.6667, 0.0022], ["Ga", 0.8213, 0.1546, 0.9971], ["N", 0.1739, 0.6755, 0.0131], ["N", 0.3337, 0.0031, 0.014], ["N", 0.1677, 0.1681, 0.0144], ["N", 0.3377, 0.498, 0.0115], ["N", 0.5068, 0.8344, 0.0141], ["N", 0.5031, 0.335, 0.0128], ["N", 0.6675, 0.6652, 0.0136], ["N", 0.8351, 0.0016, 0.0133], ["N", 0.6629, 0.1642, 0.012], ["N", 0.8399, 0.5, 0.0141], ["N", 0.0014, 0.8352, 0.0134], ["N", 0.9936, 0.3287, 0.0106], ["Ga", 0.1675, 0.6686, 0.0525], ["Ga", 0.3332, 0.9997, 0.053], ["Ga", 0.1667, 0.1655, 0.0538], ["Ga", 0.3361, 0.5011, 0.0527], ["Ga", 0.5018, 0.8342, 0.053], ["Ga", 0.5009, 0.3342, 0.0524], ["Ga", 0.6665, 0.6666, 0.0527], ["Ga", 0.8333, 0.0004, 0.0525], ["Ga", 0.6662, 0.1664, 0.0521], ["Ga", 0.8343, 0.5, 0.0529], ["Ga", 0.0004, 0.8333, 0.0528], ["Ga", 0.9967, 0.3322, 0.0523], ["N", 0.0, 0.5, 0.0654], ["N", 0.1667, 0.8333, 0.0654], ["N", 0.0, 0.0, 0.0654], ["N", 0.1667, 0.3333, 0.0654], ["N", 0.3333, 0.6667, 0.0654], ["N", 0.3333, 0.1667, 0.0654], ["N", 0.5, 0.5, 0.0654], ["N", 0.6667, 0.8333, 0.0654], ["N", 0.5, 0.0, 0.0654], ["N", 0.6667, 0.3333, 0.0654], ["N", 0.8333, 0.6667, 0.0654], ["N", 0.8333, 0.1667, 0.0654], ["Ga", 0.0, 0.5, 0.105], ["Ga", 0.1667, 0.8333, 0.105], ["Ga", 0.0, 0.0, 0.105], ["Ga", 0.1667, 0.3333, 0.105], ["Ga", 0.3333, 0.6667, 0.105], ["Ga", 0.3333, 0.1667, 0.105], ["Ga", 0.5, 0.5, 0.105], ["Ga", 0.6667, 0.8333, 0.105], ["Ga", 0.5, 0.0, 0.105], ["Ga", 0.6667, 0.3333, 0.105], ["Ga", 0.8333, 0.6667, 0.105], ["Ga", 0.8333, 0.1667, 0.105], ["N", 0.1667, 0.6667, 0.1179], ["N", 0.3333, 1.0, 0.1179], ["N", 0.1667, 0.1667, 0.1179], ["N", 0.3333, 0.5, 0.1179], ["N", 0.5, 0.8333, 0.1179], ["N", 0.5, 0.3333, 0.1179], ["N", 0.6667, 0.6667, 0.1179], ["N", 0.8333, 1.0, 0.1179], ["N", 0.6667, 0.1667, 0.1179], ["N", 0.8333, 0.5, 0.1179], ["N", 0.0, 0.8333, 0.1179], ["N", 1.0, 0.3333, 0.1179], ["Ga", 0.1667, 0.6667, 0.1575], ["Ga", 0.3333, 1.0, 0.1575], ["Ga", 0.1667, 0.1667, 0.1575], ["Ga", 0.3333, 0.5, 0.1575], ["Ga", 0.5, 0.8333, 0.1575], ["Ga", 0.5, 0.3333, 0.1575], ["Ga", 0.6667, 0.6667, 0.1575], ["Ga", 0.8333, 1.0, 0.1575], ["Ga", 0.6667, 0.1667, 0.1575], ["Ga", 0.8333, 0.5, 0.1575], ["Ga", 0.0, 0.8333, 0.1575], ["Ga", 1.0, 0.3333, 0.1575], ["N", 0.0, 0.5, 0.1704], ["N", 0.1667, 0.8333, 0.1704], ["N", 0.0, 0.0, 0.1704], ["N", 0.1667, 0.3333, 0.1704], ["N", 0.3333, 0.6667, 0.1704], ["N", 0.3333, 0.1667, 0.1704], ["N", 0.5, 0.5, 0.1704], ["N", 0.6667, 0.8333, 0.1704], ["N", 0.5, 0.0, 0.1704], ["N", 0.6667, 0.3333, 0.1704], ["N", 0.8333, 0.6667, 0.1704], ["N", 0.8333, 0.1667, 0.1704], ["Ga", 0.0, 0.5, 0.21], ["Ga", 0.1667, 0.8333, 0.21], ["Ga", 0.0, 0.0, 0.21], ["Ga", 0.1667, 0.3333, 0.21], ["Ga", 0.3333, 0.6667, 0.21], ["Ga", 0.3333, 0.1667, 0.21], ["Ga", 0.5, 0.5, 0.21], ["Ga", 0.6667, 0.8333, 0.21], ["Ga", 0.5, 0.0, 0.21], ["Ga", 0.6667, 0.3333, 0.21], ["Ga", 0.8333, 0.6667, 0.21], ["Ga", 0.8333, 0.1667, 0.21], ["N", 0.1667, 0.6667, 0.2229], ["N", 0.3333, 1.0, 0.2229], ["N", 0.1667, 0.1667, 0.2229], ["N", 0.3333, 0.5, 0.2229], ["N", 0.5, 0.8333, 0.2229], ["N", 0.5, 0.3333, 0.2229], ["N", 0.6667, 0.6667, 0.2229], ["N", 0.8333, 1.0, 0.2229], ["N", 0.6667, 0.1667, 0.2229], ["N", 0.8333, 0.5, 0.2229], ["N", 0.0, 0.8333, 0.2229], ["N", 1.0, 0.3333, 0.2229], ["H", 0.3333, 1.0, 0.2435], ["H", 0.1667, 0.1667, 0.2435], ["H", 0.3333, 0.5, 0.2435], ["H", 0.5, 0.8333, 0.2435], ["H", 0.6667, 0.6667, 0.2435], ["H", 0.6667, 0.1667, 0.2435], ["H", 0.8333, 0.5, 0.2435], ["H", 0.0, 0.8333, 0.2435], ["H", 1.0, 0.3333, 0.2435], ["O", 0.4946, 0.9496, 0.6017], ["O", 0.7935, 0.2422, 0.8452], ["O", 0.1428, 0.2496, 0.9117], ["Si", 0.8831, 0.2325, 0.6924], ["O", 0.8402, 0.3375, 0.7967], ["Si", 0.1139, 0.5856, 0.935], ["O", 0.0249, 0.9353, 0.7821], ["O", 0.0549, 0.4679, 0.8256], ["O", 0.2094, 0.7712, 0.6466], ["O", 0.8099, 0.0344, 0.8632], ["Si", 0.5776, 0.7172, 0.7093], ["O", 0.3632, 0.686, 0.6022], ["O", 0.0104, 0.3551, 0.709], ["O", 0.0151, 0.5846, 0.7866], ["O", 0.0752, 0.3845, 0.7792], ["O", 0.1416, 0.4109, 0.8757], ["O", 0.7667, 0.7921, 0.8816], ["O", 0.5385, 0.8781, 0.9323], ["O", 0.6182, 0.2323, 0.6582], ["Si", 0.0841, 0.6689, 0.6248], ["Si", 0.3792, 0.4721, 0.6796], ["O", 0.9527, 0.9177, 0.7321], ["P", 0.7349, 0.2072, 0.8132], ["Si", 0.948, 0.0641, 0.7286], ["O", 0.4831, 0.1625, 0.7043], ["O", 0.4058, 0.2921, 0.6348], ["O", 0.2726, 0.172, 0.8791], ["O", 0.5032, 0.6116, 0.7375], ["P", 0.7032, 0.9076, 0.7585], ["P", 0.4362, 0.1854, 0.6187], ["O", 0.1325, 0.9763, 0.645], ["O", 0.7521, 0.0944, 0.9624], ["O", 0.7458, 0.4682, 0.6947], ["O", 0.4716, 0.6515, 0.8151], ["O", 0.4042, 0.9144, 0.9678], ["Si", 0.8445, 0.9612, 0.8885], ["O", 0.0731, 0.5424, 0.9656], ["O", 0.268, 0.3968, 0.8259], ["O", 0.9076, 0.2688, 0.6602], ["O", 0.73, 0.5196, 0.9227], ["O", 0.6113, 0.9129, 0.7786], ["P", 0.5889, 0.17, 0.6857], ["O", 0.577, 0.254, 0.6049], ["O", 0.0017, 0.612, 0.9198], ["O", 0.8291, 0.6379, 0.9657], ["O", 0.7795, 0.6324, 0.6031], ["O", 0.696, 0.3716, 0.9641], ["Si", 0.8151, 0.665, 0.6345], ["P", 0.5982, 0.9201, 0.6641], ["O", 0.4313, 0.6258, 0.691], ["O", 0.8284, 0.3712, 0.9028], ["O", 0.5275, 0.9871, 0.6791], ["O", 0.9447, 0.6378, 0.6403], ["O", 0.3026, 0.1539, 0.9649], ["Si", 0.1638, 0.4346, 0.8424], ["O", 0.4867, 0.4941, 0.6032], ["O", 0.1546, 0.8239, 0.6049], ["O", 0.2268, 0.33, 0.6055], ["P", 0.9258, 0.847, 0.7615], ["O", 0.8603, 0.1929, 0.6063], ["O", 0.5249, 0.4495, 0.8165], ["Si", 0.2297, 0.9181, 0.6343], ["P", 0.1604, 0.1285, 0.8982], ["O", 0.3817, 0.4599, 0.7754], ["P", 0.4021, 0.8024, 0.949], ["O", 0.7057, 0.8376, 0.964], ["O", 0.2861, 0.6119, 0.8479], ["O", 0.6443, 0.8401, 0.6813], ["O", 0.8391, 0.0524, 0.7525], ["P", 0.4959, 0.8182, 0.6113], ["O", 0.3146, 0.1265, 0.5983], ["O", 0.4982, 0.4298, 0.6854], ["O", 0.2472, 0.4757, 0.7361], ["P", 0.6562, 0.691, 0.8617], ["O", 0.5657, 0.5026, 0.9616], ["P", 0.3713, 0.5681, 0.7549], ["Si", 0.1456, 0.3451, 0.718], ["O", 0.8057, 0.1028, 0.8135], ["O", 0.3559, 0.4757, 0.6461], ["O", 0.2685, 0.7374, 0.9314], ["O", 0.3664, 0.4886, 0.9037], ["O", 0.3944, 0.6812, 0.9656], ["O", 0.6869, 0.6601, 0.7017], ["O", 0.1403, 0.4621, 0.9234], ["Si", 0.4027, 0.4858, 0.8072], ["O", 0.4865, 0.8112, 0.6429], ["O", 0.1725, 0.0412, 0.9232], ["O", 0.6836, 0.57, 0.6541], ["O", 0.1512, 0.8896, 0.9631], ["O", 0.2326, 0.3529, 0.6908], ["O", 0.9003, 0.6947, 0.7586], ["P", 0.6627, 0.5278, 0.6854], ["O", 0.7232, 0.6882, 0.8336], ["O", 0.8936, 0.4752, 0.7431], ["O", 0.3904, 0.0514, 0.6361], ["O", 0.0992, 0.1993, 0.7335], ["P", 0.4281, 0.7239, 0.8369], ["O", 0.7671, 0.8096, 0.7672], ["Si", 0.87, 0.1535, 0.637], ["O", 0.0104, 0.0202, 0.888], ["P", 0.1658, 0.029, 0.9546], ["O", 0.0375, 0.037, 0.9644], ["O", 0.8647, 0.6041, 0.8796], ["O", 0.5899, 0.1513, 0.8081], ["P", 0.3642, 0.3997, 0.6211], ["O", 0.793, 0.9835, 0.917], ["O", 0.0267, 0.2358, 0.843], ["P", 0.8584, 0.517, 0.9024], ["Si", 0.7052, 0.9543, 0.9449], ["O", 0.6475, 0.8588, 0.729], ["O", 0.5431, 0.7311, 0.8617], ["O", 0.7144, 0.0211, 0.6452], ["P", 0.2146, 0.4156, 0.9026], ["O", 0.1265, 0.7125, 0.7417], ["O", 0.9963, 0.9684, 0.6005], ["O", 0.7283, 0.199, 0.7008], ["O", 0.6296, 0.8201, 0.6024], ["P", 0.7034, 0.5071, 0.9532], ["P", 0.6546, 0.5146, 0.8349], ["P", 0.0075, 0.4448, 0.7949], ["O", 0.8611, 0.8237, 0.643], ["O", 0.7461, 0.458, 0.8326], ["P", 0.9909, 0.6154, 0.7539], ["O", 0.8925, 0.0909, 0.6999], ["P", 0.8714, 0.1559, 0.8423], ["Si", 0.9912, 0.9685, 0.6324], ["O", 0.5954, 0.5292, 0.8654], ["O", 0.4603, 0.8668, 0.8342], ["O", 0.98, 0.1, 0.6424], ["O", 0.0608, 0.5445, 0.6055], ["O", 0.3522, 0.672, 0.7694]]}, "structure_after_r2scan": {"lattice_angstrom": [[9.567, 5.524, 0.0], [-9.567, 5.524, 0.0], [0.0, 0.0, 49.477]], "sites_fractional": [["Ga", 0.0045, 0.5013, 0.5695], ["Ga", 0.1653, 0.8334, 0.566], ["Ga", 0.9996, 0.9965, 0.5656], ["Ga", 0.1739, 0.3301, 0.5685], ["Ga", 0.3331, 0.666, 0.5646], ["Ga", 0.3347, 0.1638, 0.5658], ["Ga", 0.5012, 0.501, 0.5661], ["Ga", 0.6663, 0.8311, 0.5653], ["Ga", 0.5005, 0.9959, 0.5644], ["Ga", 0.657, 0.324, 0.5695], ["Ga", 0.8285, 0.6632, 0.5679], ["Ga", 0.8376, 0.1673, 0.5691], ["N", 0.1662, 0.667, 0.5539], ["N", 0.333, 0.9956, 0.5531], ["N", 0.1677, 0.1642, 0.5538], ["N", 0.3325, 0.4983, 0.554], ["N", 0.5005, 0.8303, 0.5516], ["N", 0.5001, 0.3337, 0.5538], ["N", 0.6654, 0.6653, 0.5532], ["N", 0.8327, 0.0003, 0.5543], ["N", 0.6696, 0.1659, 0.555], ["N", 0.8305, 0.4926, 0.5569], ["N", 0.9965, 0.8268, 0.5536], ["N", 0.007, 0.3352, 0.5562], ["Ga", 0.1661, 0.6666, 0.5146], ["Ga", 0.3329, 0.999, 0.514], ["Ga", 0.1669, 0.1669, 0.5146], ["Ga", 0.3329, 0.4992, 0.5146], ["Ga", 0.5002, 0.8329, 0.5134], ["Ga", 0.5007, 0.3336, 0.5146], ["Ga", 0.6667, 0.6666, 0.5143], ["Ga", 0.833, 0.0006, 0.5148], ["Ga", 0.6681, 0.1676, 0.5152], ["Ga", 0.8328, 0.4985, 0.5161], ["Ga", 0.9991, 0.8319, 0.5145], ["Ga", 0.0016, 0.3341, 0.5159], ["N", 0.0, 0.5, 0.5017], ["N", 0.1667, 0.8333, 0.5017], ["N", 0.0, 0.0, 0.5017], ["N", 0.1667, 0.3333, 0.5017], ["N", 0.3333, 0.6667, 0.5017], ["N", 0.3333, 0.1667, 0.5017], ["N", 0.5, 0.5, 0.5017], ["N", 0.6667, 0.8333, 0.5017], ["N", 0.5, 0.0, 0.5017], ["N", 0.6667, 0.3333, 0.5017], ["N", 0.8333, 0.6667, 0.5017], ["N", 0.8333, 0.1667, 0.5017], ["Ga", 0.0, 0.5, 0.4621], ["Ga", 0.1667, 0.8333, 0.4621], ["Ga", 0.0, 0.0, 0.4621], ["Ga", 0.1667, 0.3333, 0.4621], ["Ga", 0.3333, 0.6667, 0.4621], ["Ga", 0.3333, 0.1667, 0.4621], ["Ga", 0.5, 0.5, 0.4621], ["Ga", 0.6667, 0.8333, 0.4621], ["Ga", 0.5, 0.0, 0.4621], ["Ga", 0.6667, 0.3333, 0.4621], ["Ga", 0.8333, 0.6667, 0.4621], ["Ga", 0.8333, 0.1667, 0.4621], ["N", 0.1667, 0.6667, 0.4492], ["N", 0.3333, 1.0, 0.4492], ["N", 0.1667, 0.1667, 0.4492], ["N", 0.3333, 0.5, 0.4492], ["N", 0.5, 0.8333, 0.4492], ["N", 0.5, 0.3333, 0.4492], ["N", 0.6667, 0.6667, 0.4492], ["N", 0.8333, 1.0, 0.4492], ["N", 0.6667, 0.1667, 0.4492], ["N", 0.8333, 0.5, 0.4492], ["N", 0.0, 0.8333, 0.4492], ["N", 1.0, 0.3333, 0.4492], ["Ga", 0.1667, 0.6667, 0.4096], ["Ga", 0.3333, 1.0, 0.4096], ["Ga", 0.1667, 0.1667, 0.4096], ["Ga", 0.3333, 0.5, 0.4096], ["Ga", 0.5, 0.8333, 0.4096], ["Ga", 0.5, 0.3333, 0.4096], ["Ga", 0.6667, 0.6667, 0.4096], ["Ga", 0.8333, 1.0, 0.4096], ["Ga", 0.6667, 0.1667, 0.4096], ["Ga", 0.8333, 0.5, 0.4096], ["Ga", 0.0, 0.8333, 0.4096], ["Ga", 1.0, 0.3333, 0.4096], ["N", 0.0, 0.5, 0.3967], ["N", 0.1667, 0.8333, 0.3967], ["N", 0.0, 0.0, 0.3967], ["N", 0.1667, 0.3333, 0.3967], ["N", 0.3333, 0.6667, 0.3967], ["N", 0.3333, 0.1667, 0.3967], ["N", 0.5, 0.5, 0.3967], ["N", 0.6667, 0.8333, 0.3967], ["N", 0.5, 0.0, 0.3967], ["N", 0.6667, 0.3333, 0.3967], ["N", 0.8333, 0.6667, 0.3967], ["N", 0.8333, 0.1667, 0.3967], ["Ga", 0.0, 0.5, 0.3571], ["Ga", 0.1667, 0.8333, 0.3571], ["Ga", 0.0, 0.0, 0.3571], ["Ga", 0.1667, 0.3333, 0.3571], ["Ga", 0.3333, 0.6667, 0.3571], ["Ga", 0.3333, 0.1667, 0.3571], ["Ga", 0.5, 0.5, 0.3571], ["Ga", 0.6667, 0.8333, 0.3571], ["Ga", 0.5, 0.0, 0.3571], ["Ga", 0.6667, 0.3333, 0.3571], ["Ga", 0.8333, 0.6667, 0.3571], ["Ga", 0.8333, 0.1667, 0.3571], ["N", 0.1667, 0.6667, 0.3442], ["N", 0.3333, 1.0, 0.3442], ["N", 0.1667, 0.1667, 0.3442], ["N", 0.3333, 0.5, 0.3442], ["N", 0.5, 0.8333, 0.3442], ["N", 0.5, 0.3333, 0.3442], ["N", 0.6667, 0.6667, 0.3442], ["N", 0.8333, 1.0, 0.3442], ["N", 0.6667, 0.1667, 0.3442], ["N", 0.8333, 0.5, 0.3442], ["N", 0.0, 0.8333, 0.3442], ["N", 1.0, 0.3333, 0.3442], ["H", 0.3333, 1.0, 0.3236], ["H", 0.1667, 0.1667, 0.3236], ["H", 0.3333, 0.5, 0.3236], ["H", 0.5, 0.8333, 0.3236], ["H", 0.6667, 0.6667, 0.3236], ["H", 0.6667, 0.1667, 0.3236], ["H", 0.8333, 0.5, 0.3236], ["H", 0.0, 0.8333, 0.3236], ["H", 1.0, 0.3333, 0.3236], ["Ga", 0.0052, 0.5092, 0.9995], ["Ga", 0.1695, 0.842, 0.9982], ["Ga", 0.9977, 0.0017, 0.0015], ["Ga", 0.1641, 0.3324, 0.0051], ["Ga", 0.3375, 0.6699, 0.0015], ["Ga", 0.3347, 0.1703, 0.0014], ["Ga", 0.5083, 0.5023, 0.9979], ["Ga", 0.67, 0.8317, 0.0], ["Ga", 0.4935, 0.9944, 0.0007], ["Ga", 0.6701, 0.337, 0.0004], ["Ga", 0.835, 0.6673, 0.0017], ["Ga", 0.818, 0.1547, 0.9972], ["N", 0.1734, 0.6766, 0.0131], ["N", 0.3324, 0.0039, 0.0136], ["N", 0.1667, 0.1686, 0.0144], ["N", 0.3364, 0.4989, 0.0116], ["N", 0.5056, 0.8353, 0.0138], ["N", 0.5012, 0.3353, 0.0128], ["N", 0.6667, 0.6662, 0.0136], ["N", 0.8338, 0.0022, 0.0133], ["N", 0.6607, 0.1658, 0.0122], ["N", 0.8382, 0.501, 0.014], ["N", 0.0007, 0.8356, 0.013], ["N", 0.9929, 0.3302, 0.0101], ["Ga", 0.1676, 0.6691, 0.0523], ["Ga", 0.3328, 0.9998, 0.0527], ["Ga", 0.1668, 0.1658, 0.0536], ["Ga", 0.3358, 0.5011, 0.0526], ["Ga", 0.5017, 0.8344, 0.0528], ["Ga", 0.5004, 0.3339, 0.0523], ["Ga", 0.6665, 0.6668, 0.0526], ["Ga", 0.833, 0.0003, 0.0525], ["Ga", 0.6656, 0.1665, 0.052], ["Ga", 0.8339, 0.5001, 0.0528], ["Ga", 0.0004, 0.8332, 0.0525], ["Ga", 0.9966, 0.3325, 0.052], ["N", 0.0, 0.5, 0.0654], ["N", 0.1667, 0.8333, 0.0654], ["N", 0.0, 0.0, 0.0654], ["N", 0.1667, 0.3333, 0.0654], ["N", 0.3333, 0.6667, 0.0654], ["N", 0.3333, 0.1667, 0.0654], ["N", 0.5, 0.5, 0.0654], ["N", 0.6667, 0.8333, 0.0654], ["N", 0.5, 0.0, 0.0654], ["N", 0.6667, 0.3333, 0.0654], ["N", 0.8333, 0.6667, 0.0654], ["N", 0.8333, 0.1667, 0.0654], ["Ga", 0.0, 0.5, 0.105], ["Ga", 0.1667, 0.8333, 0.105], ["Ga", 0.0, 0.0, 0.105], ["Ga", 0.1667, 0.3333, 0.105], ["Ga", 0.3333, 0.6667, 0.105], ["Ga", 0.3333, 0.1667, 0.105], ["Ga", 0.5, 0.5, 0.105], ["Ga", 0.6667, 0.8333, 0.105], ["Ga", 0.5, 0.0, 0.105], ["Ga", 0.6667, 0.3333, 0.105], ["Ga", 0.8333, 0.6667, 0.105], ["Ga", 0.8333, 0.1667, 0.105], ["N", 0.1667, 0.6667, 0.1179], ["N", 0.3333, 1.0, 0.1179], ["N", 0.1667, 0.1667, 0.1179], ["N", 0.3333, 0.5, 0.1179], ["N", 0.5, 0.8333, 0.1179], ["N", 0.5, 0.3333, 0.1179], ["N", 0.6667, 0.6667, 0.1179], ["N", 0.8333, 1.0, 0.1179], ["N", 0.6667, 0.1667, 0.1179], ["N", 0.8333, 0.5, 0.1179], ["N", 0.0, 0.8333, 0.1179], ["N", 1.0, 0.3333, 0.1179], ["Ga", 0.1667, 0.6667, 0.1575], ["Ga", 0.3333, 1.0, 0.1575], ["Ga", 0.1667, 0.1667, 0.1575], ["Ga", 0.3333, 0.5, 0.1575], ["Ga", 0.5, 0.8333, 0.1575], ["Ga", 0.5, 0.3333, 0.1575], ["Ga", 0.6667, 0.6667, 0.1575], ["Ga", 0.8333, 1.0, 0.1575], ["Ga", 0.6667, 0.1667, 0.1575], ["Ga", 0.8333, 0.5, 0.1575], ["Ga", 0.0, 0.8333, 0.1575], ["Ga", 1.0, 0.3333, 0.1575], ["N", 0.0, 0.5, 0.1704], ["N", 0.1667, 0.8333, 0.1704], ["N", 0.0, 0.0, 0.1704], ["N", 0.1667, 0.3333, 0.1704], ["N", 0.3333, 0.6667, 0.1704], ["N", 0.3333, 0.1667, 0.1704], ["N", 0.5, 0.5, 0.1704], ["N", 0.6667, 0.8333, 0.1704], ["N", 0.5, 0.0, 0.1704], ["N", 0.6667, 0.3333, 0.1704], ["N", 0.8333, 0.6667, 0.1704], ["N", 0.8333, 0.1667, 0.1704], ["Ga", 0.0, 0.5, 0.21], ["Ga", 0.1667, 0.8333, 0.21], ["Ga", 0.0, 0.0, 0.21], ["Ga", 0.1667, 0.3333, 0.21], ["Ga", 0.3333, 0.6667, 0.21], ["Ga", 0.3333, 0.1667, 0.21], ["Ga", 0.5, 0.5, 0.21], ["Ga", 0.6667, 0.8333, 0.21], ["Ga", 0.5, 0.0, 0.21], ["Ga", 0.6667, 0.3333, 0.21], ["Ga", 0.8333, 0.6667, 0.21], ["Ga", 0.8333, 0.1667, 0.21], ["N", 0.1667, 0.6667, 0.2229], ["N", 0.3333, 1.0, 0.2229], ["N", 0.1667, 0.1667, 0.2229], ["N", 0.3333, 0.5, 0.2229], ["N", 0.5, 0.8333, 0.2229], ["N", 0.5, 0.3333, 0.2229], ["N", 0.6667, 0.6667, 0.2229], ["N", 0.8333, 1.0, 0.2229], ["N", 0.6667, 0.1667, 0.2229], ["N", 0.8333, 0.5, 0.2229], ["N", 0.0, 0.8333, 0.2229], ["N", 1.0, 0.3333, 0.2229], ["H", 0.3333, 1.0, 0.2435], ["H", 0.1667, 0.1667, 0.2435], ["H", 0.3333, 0.5, 0.2435], ["H", 0.5, 0.8333, 0.2435], ["H", 0.6667, 0.6667, 0.2435], ["H", 0.6667, 0.1667, 0.2435], ["H", 0.8333, 0.5, 0.2435], ["H", 0.0, 0.8333, 0.2435], ["H", 1.0, 0.3333, 0.2435], ["O", 0.4989, 0.9552, 0.601], ["O", 0.7623, 0.2497, 0.8476], ["O", 0.1189, 0.2505, 0.9117], ["Si", 0.8682, 0.2527, 0.6896], ["O", 0.8067, 0.3406, 0.7986], ["Si", 0.0984, 0.5932, 0.9344], ["O", 0.9977, 0.9468, 0.7798], ["O", 0.0231, 0.4818, 0.827], ["O", 0.1981, 0.7682, 0.6463], ["O", 0.789, 0.0438, 0.8647], ["Si", 0.5569, 0.72, 0.7096], ["O", 0.3611, 0.6913, 0.602], ["O", 0.9929, 0.3723, 0.707], ["O", 0.9715, 0.59, 0.7874], ["O", 0.0458, 0.4014, 0.7804], ["O", 0.1137, 0.4144, 0.8767], ["O", 0.7408, 0.7996, 0.8823], ["O", 0.5272, 0.876, 0.9323], ["O", 0.584, 0.2342, 0.6514], ["Si", 0.0724, 0.6686, 0.625], ["Si", 0.3645, 0.4793, 0.6788], ["O", 0.9153, 0.9249, 0.7305], ["P", 0.701, 0.2146, 0.8157], ["Si", 0.9164, 0.0739, 0.727], ["O", 0.4529, 0.165, 0.6971], ["O", 0.4107, 0.2961, 0.6362], ["O", 0.2539, 0.1817, 0.8782], ["O", 0.4782, 0.6052, 0.7358], ["P", 0.672, 0.9211, 0.7579], ["P", 0.4674, 0.1936, 0.6245], ["O", 0.1343, 0.9825, 0.6447], ["O", 0.7339, 0.0897, 0.9637], ["O", 0.7349, 0.4808, 0.692], ["O", 0.4362, 0.6619, 0.816], ["O", 0.3925, 0.9092, 0.9682], ["Si", 0.828, 0.9685, 0.8887], ["O", 0.0581, 0.5636, 0.9653], ["O", 0.2337, 0.4068, 0.826], ["O", 0.9044, 0.2833, 0.6574], ["O", 0.7171, 0.5205, 0.9225], ["O", 0.585, 0.9356, 0.7778], ["P", 0.5636, 0.1706, 0.6808], ["O", 0.5965, 0.2676, 0.6053], ["O", 0.9923, 0.6251, 0.9183], ["O", 0.8203, 0.6401, 0.9653], ["O", 0.7762, 0.6468, 0.6027], ["O", 0.6904, 0.374, 0.9638], ["Si", 0.8077, 0.6739, 0.6344], ["P", 0.5985, 0.9304, 0.6631], ["O", 0.4176, 0.6358, 0.6891], ["O", 0.8249, 0.3856, 0.9007], ["O", 0.5288, 0.0044, 0.6767], ["O", 0.9308, 0.6363, 0.6399], ["O", 0.2971, 0.1569, 0.9643], ["Si", 0.1305, 0.4434, 0.8432], ["O", 0.4848, 0.4934, 0.6035], ["O", 0.146, 0.824, 0.6046], ["O", 0.2286, 0.3204, 0.6051], ["P", 0.8934, 0.8563, 0.7604], ["O", 0.8659, 0.1934, 0.6052], ["O", 0.4899, 0.4578, 0.8185], ["Si", 0.2268, 0.919, 0.6339], ["P", 0.1423, 0.1339, 0.8976], ["O", 0.3577, 0.4732, 0.7762], ["P", 0.3898, 0.7992, 0.9486], ["O", 0.6964, 0.8365, 0.9637], ["O", 0.2544, 0.6196, 0.8499], ["O", 0.6367, 0.8503, 0.6816], ["O", 0.8066, 0.0649, 0.7503], ["P", 0.495, 0.8221, 0.611], ["O", 0.345, 0.1316, 0.6012], ["O", 0.4855, 0.4402, 0.6851], ["O", 0.2212, 0.4805, 0.7369], ["P", 0.6273, 0.6972, 0.8629], ["O", 0.5567, 0.5022, 0.9617], ["P", 0.3518, 0.577, 0.754], ["Si", 0.1248, 0.3569, 0.7171], ["O", 0.768, 0.1064, 0.8157], ["O", 0.3449, 0.4723, 0.6452], ["O", 0.2589, 0.7393, 0.9305], ["O", 0.3407, 0.4916, 0.9039], ["O", 0.3797, 0.6762, 0.9649], ["O", 0.6715, 0.6691, 0.7017], ["O", 0.1165, 0.4616, 0.9248], ["Si", 0.3705, 0.4961, 0.8081], ["O", 0.4853, 0.8212, 0.6425], ["O", 0.1597, 0.0479, 0.9226], ["O", 0.6701, 0.5858, 0.6532], ["O", 0.1446, 0.8942, 0.9622], ["O", 0.2162, 0.3657, 0.6905], ["O", 0.8612, 0.7024, 0.7577], ["P", 0.6495, 0.5406, 0.6845], ["O", 0.6901, 0.6941, 0.8344], ["O", 0.8342, 0.4687, 0.7458], ["O", 0.3887, 0.0377, 0.6376], ["O", 0.0697, 0.2065, 0.7313], ["P", 0.3965, 0.7316, 0.8391], ["O", 0.737, 0.8255, 0.7672], ["Si", 0.8743, 0.1611, 0.6363], ["O", 0.9928, 0.0215, 0.8877], ["P", 0.1588, 0.0339, 0.9538], ["O", 0.0319, 0.0424, 0.9646], ["O", 0.8471, 0.6171, 0.8792], ["O", 0.5549, 0.1619, 0.8115], ["P", 0.3644, 0.3939, 0.6215], ["O", 0.7851, 0.9938, 0.9179], ["O", 0.9958, 0.2475, 0.8429], ["P", 0.8483, 0.5284, 0.901], ["Si", 0.6927, 0.9537, 0.9452], ["O", 0.6099, 0.8603, 0.729], ["O", 0.5127, 0.7344, 0.8633], ["O", 0.715, 0.0314, 0.6444], ["P", 0.189, 0.4169, 0.9029], ["O", 0.0755, 0.6975, 0.7405], ["O", 0.9971, 0.9817, 0.601], ["O", 0.7126, 0.2318, 0.693], ["O", 0.6271, 0.8201, 0.6025], ["P", 0.695, 0.5084, 0.9529], ["P", 0.6218, 0.5202, 0.8361], ["P", 0.9723, 0.4553, 0.7963], ["O", 0.8622, 0.8339, 0.6432], ["O", 0.7126, 0.4634, 0.833], ["P", 0.9415, 0.6103, 0.7541], ["O", 0.8609, 0.1053, 0.6984], ["P", 0.8407, 0.1648, 0.8437], ["Si", 0.9943, 0.9779, 0.633], ["O", 0.57, 0.5366, 0.8672], ["O", 0.4307, 0.8752, 0.8372], ["O", 0.9824, 0.1086, 0.6438], ["O", 0.0521, 0.5454, 0.6055], ["O", 0.3454, 0.6934, 0.7659]]}, "definitions": "The barrier for holes is the channel's valence edge less the insulator's, and that for electrons is the insulator's conduction edge less the channel's. By our own rule, the glass's valence edge passes over one filled level for every 20 anions, which in oxides usually puts it 0.2 to 0.7 eV under the highest, and with nitrogen can put it further. Its conduction edge passes over up to as many empty levels that are spread over fewer than ten atoms.", "notes_on_the_results": {"why_null": "Most of this design's stacks have no gap, so charge can cross their interfaces and pin the line-up. The mean barriers are left null, as are those of each stack with no gap."}, "run_times": ["r²SCAN and HSE06 on the channel's crystal (4 atoms): 11 s on 16 vCPUs (Intel Xeon).", "melt, quench and vibrations of the glass with PET-MAD, 6 runs (109 atoms): 1,825 to 2,871 s each on 4 vCPUs (AMD EPYC).", "r²SCAN relaxation of the glass in the DFT code, 5 runs (109 atoms): 256 to 738 s each on 16 vCPUs (Intel Xeon).", "levels of the glass in the DFT code, once with HSE06 and twice with dielectric-dependent PBE0, 5 runs (109 atoms): 315 to 502 s each on 16 vCPUs (Intel Xeon).", "r²SCAN relaxation of the glass in the DFT code, with no result: 1,311 s on 16 vCPUs (Intel Xeon).", "melt and quench of the insulator on the channel with PET-MAD, 10 runs (299 atoms): 654 to 2,004 s each on 16 vCPUs (AMD EPYC, Intel Xeon).", "r²SCAN relaxation of the stack in the DFT code, 10 runs (389 atoms): 592 to 1,245 s each on 16 vCPUs (Intel Xeon)."]}